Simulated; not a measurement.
{"formula": "CrO3", "space_group": "Ama2", "property": "Bader charges", "method": {"name": "r²SCAN+rVV10, with Bader's analysis of the density", "program": "our DFT code", "known_error": "In our tests on over 100 crystals, our DFT code's and VASP's mean charges of an element differed by 0.01 e in the median, and by about 0.3 e at most, in perchlorates, where our DFT code's match a calculation with all the electrons."}, "notes": ["Sites are numbered by element in the order of the structure's list, and are given only where an element's atoms differ by 0.05 e or more.", "A Bader charge is not an oxidation state: in a salt it's usually smaller, and in an alloy it also counts how the atoms share the space.", "Our own script averages the atoms' charges, and gives any maximum of the density on a bond between two like atoms of a non-metal or metalloid to those atoms.", "The remaining notes are on the crystal's structure and ground state.", "The gap in r²SCAN+rVV10 is typically 20 to 30% too narrow, by our tests."], "structure": {"cell": {"a": 5.684, "b": 8.253, "c": 4.683}, "sites": [["Cr", "4b", 0.25, 0.1033, 0], ["O", "4a", 0, 0, 0.1158], ["O", "4b", 0.25, 0.1192, 0.6679], ["O", "4b", 0.25, 0.2778, 0.1313]], "relaxed_in": "r²SCAN+rVV10", "starting_structure": "a calculated one from the Materials Project"}, "values": {"mean_charges_e": {"Cr": 2.2, "O": -0.73}, "charges_of_unlike_sites_e": {"O1": -0.93, "O2": -0.63, "O3": -0.64}, "mean_basin_volumes_Å3": {"Cr": 7.2, "O": 15.9}}, "ground_state": {"method": "r²SCAN+rVV10", "program": "our DFT code", "energy_above_hull_meV_per_atom": 43, "magnetic_order": "none"}, "run_times": {"this_property": ["Our DFT code, r²SCAN+rVV10 single point with Bader charges (8 atoms, 384 k-points): 13 s on 4 vCPUs (AMD EPYC)."]}}